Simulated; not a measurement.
{"formula": "Bi2O3", "space_group": "P2_1/c", "property": "point defect", "of": {"defect": "Zr on Bi's site", "site": ["Bi", "4e", 0.073, 0.1275, 0.1643]}, "method": {"name": "r²SCAN supercell at one k-point, searched from several starting structures in PBEsol, corrected for its size, and set against HSE06's band edges", "program": "VASP 6.6.1, with our DFT code for the band edges and the permittivity, and pydefect 0.10.1 for the correction"}, "notes": ["Where Zr has a partly filled d or f shell, its levels are less sure, since r²SCAN misplaces such a shell.", "Each charge's spin was chosen at a k-point that splits degenerate levels, and in PBEsol unless another came close there, so a higher one may be the true one. Only the nearest neighbours are listed, so longer bonds may be left out. In such a compound of Bi, HSE06's gap may be too wide as well as too narrow, and the levels' depths err with it. The edges' error also passes into the formation energies of charged states, and of those with a shallow or localised carrier.", "The remaining notes are on the crystal's structure and ground state.", "With spin–orbit coupling a gap in r²SCAN is usually too narrow, so it needn't be nearer the real one than the gap without."], "caution": "Some of these results are doubtful; see the notes after them.", "structure": {"cell": {"a": 9.309, "b": 7.342, "c": 10.114, "beta": 102.54}, "sites": [["Bi", "4e", 0.073, 0.1275, 0.1643], ["Bi", "4e", 0.2103, 0.5943, 0.0732], ["Bi", "4e", 0.2909, 0.1152, 0.9335], ["Bi", "4e", 0.4149, 0.5958, 0.8189], ["O", "4e", 0.0712, 0.1324, 0.825], ["O", "4e", 0.2163, 0.5614, 0.5748], ["O", "4e", 0.2217, 0.0466, 0.3434], ["O", "4e", 0.2683, 0.1966, 0.6136], ["O", "4e", 0.3068, 0.6419, 0.2838], ["O", "4e", 0.4187, 0.6481, 0.0304]], "relaxed_in": "r²SCAN", "starting_structure": "a calculated one from the Materials Project"}, "values": {"host_band_gap_eV": 3.34, "stable_charges": null, "transition_levels": [{"charges": "+1/0", "above_valence_band_eV": null, "below_conduction_band_eV": null}, {"charges": "0/-1", "above_valence_band_eV": null, "below_conduction_band_eV": null}], "formation_energy_with_fermi_level_at_valence_band_top_eV": {"+1": -0.92, "0": null, "-1": 4.8}, "formation_energy_with_fermi_level_in_mid_gap_eV": 0.75, "growth_for_these_energies": {"favours_the_defect": "most", "chemical_potentials_from_elements_at_0_K_eV": {"Zr": -6.98, "Bi": 0.0}, "in_equilibrium_with": ["elemental Bi", "solid ZrO₂ from the Materials Project"]}, "unpaired_electrons": {"+1": 0, "0": 1, "-1": 0}}, "ground_state": {"method": "r²SCAN", "program": "our DFT code", "energy_above_hull_meV_per_atom": 10, "magnetic_order": "none"}, "notes_on_the_results": {"notes": ["Charges from +1 to −1 were calculated, in a supercell of 80 atoms whose images lie 11.9 Å apart. There, at one mean-value k-point, away from Γ, VASP relaxed 14 defect structures with PBEsol, and then, with r²SCAN, the best at each charge that the defect held. A relaxation stops, often at its first step in the second functional, once it is predicted to gain under 4 meV more in the first or 8 meV in the second, and that gain is counted. One that runs out of steps may have up to 50 meV left. The size correction (after Kumagai and Oba) uses a static permittivity of 22 to 86 by axis. Of three sites it is on the one that is lowest at a charge of +1, by 0.01 and 0.49 eV in PBEsol. Its other charges were started only there, and on another site its levels may differ. Of the four sites that Bi has, only three were calculated.", "Aligned by the mean electrostatic potential, HSE06's valence-band top lies 0.45 eV below r²SCAN's, and its conduction-band bottom 0.18 eV above r²SCAN's, whose gap is 2.71 eV with the supercell's settings. These values leave out spin–orbit coupling, which narrows the ground state's gap by 0.24 eV. Unless it is said below, a deep level stays put while those edges move, so its depth changes by that edge's shift.", "At a charge of +1, it has 6 O at 2.08 to 2.24 Å, where Bi had 5 O at 2.11 to 2.40 Å, and one O atom has moved 1.0 Å towards the defect's site. At a charge of −1, it has 6 O at 2.04 to 2.35 Å, where Bi had 5 O at 2.11 to 2.40 Å, and lies 0.3 Å off the site, and 2 O atoms have moved 0.8 to 1.0 Å off their sites. At a charge of 0 the defect has the localised electron. 40% of its orbital is on one Bi, with 6% on another Bi nearby. The first Bi's 4 bonds to O, of 2.12 to 2.56 Å, lengthen by between 0.04 and 0.11 Å. The Bi moves 0.20 Å relative to those neighbours.", "The following capture's numbers are only for information, and aren't settled, since the energy of one of its two charges isn't. At a charge of 0 the defect can capture a hole from the valence-band top, which frees 2.81 eV. The atoms then move, by 5.4 amu^½ Å in mass-weighted distance, and give 0.78 eV to phonons, so the emission peaks at 2.03 eV. Of that relaxation, 0.26 eV is the correction for the cell's size, mostly for the ions' polarisation beyond it. The motion and its forces are only those within the cell. By the forces that set off that motion, the phonons' mean energy is 43 meV, and so the Huang–Rhys factor is 18. That makes the band 0.43 eV wide at half its height in the cold, and 0.52 eV at 300 K. The two states' parabolas cross 1.3 eV up, which is the classical barrier to capture without light. Any error in HSE06's gap passes into these energies.", "At a charge of 0 the electron is loosely trapped. In our tests such ones came out up to 1.1 eV deeper than in HSE06, so that charge's energy and levels aren't settled.", "These numbers aren't settled, and are only for information. The charges that came out stable are +1, 0 and −1. With the Fermi level at the valence-band top, the formation energy came out at 1.89 eV at a charge of 0. A localised carrier's energy is from an orbital of the distorted cell without it, and moves with its band edge from r²SCAN to HSE06. Counted from the valence-band top, the runs put the level (+1/0) at 2.81 eV and the level (0/−1) at 2.91 eV.", "O₂ is taken as no richer than at 1000 K and 1 bar, and all else is at 0 K. With the Fermi level less than 0.92 eV above the valence-band top its energy is below zero, so it would form until it had pushed the Fermi level back.", "The remaining notes are on the crystal's structure and ground state.", "The crystal lies 10 meV per atom above another structure of this formula, a measured one (COD 1526458) in space group P2_1/c too but with its atoms arranged differently.", "The ground state's band edges weren't searched for again with spin–orbit coupling, so its gap with that may be too wide.", "Without spin–orbit coupling, a wide gap in r²SCAN of an oxide of Bi is typically within about 10% of the measured edge of absorption."], "on_the_method": {"known_error": "Twenty donors' levels were 0.15 eV from measured ones on average, but the seven deeper than 0.1 eV were 0.4 off and the worst 1.4; formation energies were 0.5 eV off for Schottky and Frenkel pairs, nearly all in halides, and a like calculation of neutral oxygen vacancies was 0.8 eV off."}}, "run_times": {"this_property": ["Our DFT code, r²SCAN single point, 2 runs (40 atoms): 8 s (18 k-points) and 15 s (60 k-points) on 16 vCPUs (AMD EPYC).", "Our DFT code, HSE06 single point with band energies (40 atoms, 18 k-points, bands at 3 k-points): 5.5 min on 32 vCPUs (AMD EPYC).", "Our DFT code, r²SCAN single point with band energies (40 atoms, 36 k-points, bands at 4 k-points): 13 s on 16 vCPUs (AMD EPYC).", "Our DFT code, r²SCAN DFPT Γ-point phonons, permittivity and Born charges with their ground state (40 atoms, 24 k-points, further k-points of its own for the field's response): 4.1 min on 16 vCPUs (AMD EPYC).", "Our DFT code, r²SCAN DFPT Γ-point phonons with their ground state (40 atoms, 90 k-points): 15 min on 16 vCPUs (AMD EPYC).", "pydefect, finite-size charge corrections, 21 runs: 2 to 4 s each on 4 vCPUs (AMD EPYC), summing to 54 s.", "Its runs, timed or not, include those on the perfect crystal, and any on an element, but not those behind its hull of competing phases."]}}